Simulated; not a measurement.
{"formula": "CuSc5Se8", "space_group": "F-43m", "property": "lattice thermal conductivity", "of": {"temperature_K": 300}, "method": {"name": "the phonons' Boltzmann equation with three-phonon, four-phonon and isotope scattering, and wave-like tunnelling between branches, on forces from r²SCAN", "program": "The DFT code, phono3py 4.13 and FourPhonon 1.3, with our own scripts for the force constants", "known_error": "In our test of r²SCAN near 300 K on 44 crystals that are bonded in three dimensions, it lay typically 13% above single crystals' measured values and 50% above polycrystals', and one in ten was off by a factor of 2."}, "notes": ["The crystal is taken as perfectly ordered, and any mixing of its elements on one kind of site, as in a solid solution, would usually lower the conductivity, and greatly if their masses differ widely.", "The conductivity is a mean over directions, for the perfect lattice as it is at 0 K, whether or not that survives to this temperature.", "The force constants were fitted to the forces in 56 randomly displaced supercells, with Born charges found by perturbation theory with r²SCAN.", "The strongest bonds set the cubic forces' share, which says little of a loosely held atom.", "The carriers' medians are weighted by the heat that each mode carries, and that of the free path needn't be the product of the other two. These medians follow whichever modes still carry the heat, so more scattering can raise them.", "Branches are counted from the lowest at each wavevector.", "The phonons' mesh has 729 wavevectors, and a listed mode's share of the heat is that of all its equivalent wavevectors together. The modes nearest Γ also stand for the longer waves that the mesh misses, so their shares, and those of the lowest frequencies, depend on the mesh.", "Tunnelling between branches is in the conductivity, and is left out of the shares of the heat and of the medians.", "An element's sites are numbered in the order in which the structure lists them.", "Wavevectors q are in the reciprocal axes of the conventional cell.", "The remaining notes are on the crystal's structure and ground state.", "r²SCAN puts Cu's and Ag's filled d levels too high, so such a compound's gap is typically 0.6 to 1.1 eV too narrow, and can close."], "values": {"conductivity_W_per_m_K": 3.6, "isotopically_pure_conductivity_W_per_m_K": 3.6, "conductivity_in_100_nm_grains_W_per_m_K": 2.1, "frequency_below_which_heat_is_carried_in_100_nm_grains_cm-1": {"50%": 45, "90%": 125}, "percent_of_heat_by_the_lowest_three_branches_in_100_nm_grains": 75, "lattice_thermal_diffusivity_mm2_per_s": 2.2, "isochoric_heat_capacity_MJ_per_m3_K": 1.61, "heat_carriers": {"median_free_path_nm": 67, "median_speed_km_per_s": 2.1, "median_lifetime_ps": 26, "percent_of_heat_capacity_that_carries_half_the_heat": 0.7}, "frequency_below_which_heat_is_carried_cm-1": {"50%": 34, "90%": 93}, "percent_of_heat_by_frequency_cm-1": {"0 to 20": 23, "20 to 40": 37, "40 to 60": 24, "60 to 80": 5, "80 to 100": 2, "100 to 120": 3, "120 to 140": 2, "over 140": 4}, "percent_of_heat_by_branch": {"1": 31, "2": 38, "3": 17, "4": 1, "5": 2, "6": 2, "7 to 42": 10}, "modes_that_carry_the_most_heat": [{"branch": 2, "at": "q = (1/9, 1/9, 1/9)", "equivalent_wavevectors": 8, "frequency_cm-1": 12, "speed_km_per_s": 2.0, "lifetime_ps": 180, "percent_of_heat": 5.4}, {"branch": 1, "at": "q = (1/9, 1/9, 1/9)", "equivalent_wavevectors": 8, "frequency_cm-1": 12, "speed_km_per_s": 2.0, "lifetime_ps": 180, "percent_of_heat": 5.4}, {"branch": 3, "at": "q = (1/9, 1/9, 1/9)", "equivalent_wavevectors": 8, "frequency_cm-1": 28, "speed_km_per_s": 4.7, "lifetime_ps": 33, "percent_of_heat": 5.2}, {"branch": 1, "at": "q = (2/9, 0, 0)", "equivalent_wavevectors": 6, "frequency_cm-1": 16, "speed_km_per_s": 2.4, "lifetime_ps": 180, "percent_of_heat": 5.0}, {"branch": 2, "at": "q = (2/9, 0, 0)", "equivalent_wavevectors": 6, "frequency_cm-1": 16, "speed_km_per_s": 2.4, "lifetime_ps": 180, "percent_of_heat": 5.0}, {"branch": 2, "at": "q = (2/9, 2/9, 0)", "equivalent_wavevectors": 12, "frequency_cm-1": 23, "speed_km_per_s": 2.5, "lifetime_ps": 69, "percent_of_heat": 3.5}, {"branch": 1, "at": "q = (1/3, 1/9, 1/9)", "equivalent_wavevectors": 24, "frequency_cm-1": 24, "speed_km_per_s": 2.3, "lifetime_ps": 41, "percent_of_heat": 3.3}, {"branch": 3, "at": "q = (1/3, 1/9, 1/9)", "equivalent_wavevectors": 24, "frequency_cm-1": 49, "speed_km_per_s": 4.1, "lifetime_ps": 13, "percent_of_heat": 3.3}], "heat_capacity_weighted_anharmonic_linewidth_percent_of_frequency": 1.9, "cubic_forces_at_classical_thermal_displacements_percent_of_harmonic": 21, "four_phonon_percent_of_heat_carrying_phonons_scattering": 8, "tunnelling_percent_of_conductivity": 6}, "structure": {"cell": {"a": 11.087}, "sites": [["Cu", "4a", 0, 0, 0], ["Sc", "4c", 0.25, 0.25, 0.25], ["Sc", "16e", 0.6307, 0.6307, 0.6307], ["Se", "16e", 0.3832, 0.3832, 0.3832], ["Se", "16e", 0.8719, 0.8719, 0.8719]], "relaxed_in": "r²SCAN", "starting_structure": "a calculated one from the Alexandria database"}, "ground_state": {"method": "r²SCAN", "program": "dft", "energy_above_hull_meV_per_atom": 49, "magnetic_order": "none"}, "notes_on_the_results": {"notes": ["The conductivity would be 9% higher without four-phonon scattering, and unchanged in the relaxation-time approximation.", "Our own correction for the longest sound waves, which phono3py's mesh samples poorly, gives 13% of the conductivity.", "The grains' walls are taken to scatter every phonon. The conductivity in grains includes 0.19 W/(m K) of tunnelling, which was calculated again with the walls' scattering added to the modes' widths.", "Tunnelling isn't calculated again for the mean values without four-phonon scattering and with one isotope of each element, but is held at 0.20 W/(m K).", "By the fitted force constants, the lowest optical mode at Γ is 71 cm⁻¹, with 71% of its kinetic energy on Se (40% on Se2 and 31% on Se1) and 29% on Sc (29% on Sc2); and the lowest mode of the waves that double the cell, at L, is 41 cm⁻¹, moving the atoms mostly across the wavevector, with 70% of its kinetic energy on Se (35% on Se1 and 35% on Se2) and 24% on Sc (22% on Sc2). A mode can be low because its atoms are heavy, so these shares needn't show which atom is held most loosely.", "A separate calculation of its harmonic spectrum, by frozen waves, found no imaginary mode at its own wavevectors."]}, "run_times": {"this_property": ["Drawing of randomly displaced supercells: 1 s on 4 vCPUs (AMD EPYC).", "r²SCAN single point, 60 runs: from 15 s (42 atoms, 9 k-points) to 50 s (70 atoms, 9 k-points) on 16 vCPUs (AMD EPYC), summing to 30 min.", "r²SCAN DFPT permittivity and Born charges with their ground state (14 atoms, 4×4×4 k-mesh, further k-points of its own for the field's response): 18 s on 16 vCPUs (AMD EPYC).", "phono3py and FourPhonon, phonon Boltzmann transport with three-phonon scattering and randomly sampled four-phonon processes, after a fit of force constants to given forces (14 atoms, 729 three-phonon q-points): 2.0 min on 16 vCPUs (AMD EPYC).", "Together these used 8.7 vCPU-hours."]}}